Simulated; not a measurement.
{"formula": "Sr4Mg3", "space_group": "I4/mmm", "property": "relaxed structure and formation energy", "method": {"name": "r²SCAN", "program": "dft", "known_error": "On alloys and other crystals with few anions or none in our tests, it missed measured formation enthalpies by 0.05 eV per atom and volumes by 1.5% on average. Its competing phases and elements may have used any of our builds. Put on one zero, their energies agreed within 0.13 meV per atom in nine of ten, but about one magnetic run in fifty ended in another state."}, "notes": ["A learned potential took the relaxation's first steps, and DFT finished it. No distortion of lower symmetry was looked for, except any that an order of spins or orbitals brings, so the crystal may be unstable against one.", "The hull is built from a list of measured and predicted phases of these elements, in the same method. Most of those were relaxed by a learned potential and then loosely by DFT, which in a few left the potential's cell as it was.", "The states at the Fermi level are averaged over about 0.1 eV.", "A label such as Sr1 counts that element's sites, in the structure's order.", "The formation energy is relative to fcc Sr (ferromagnetic in r²SCAN, unlike the real metal; the moments lower that metal by about 8 meV per Sr atom) and hcp Mg.", "Our list of phases has no other structure of this formula, so none was compared."], "values": {"formation_energy_eV_per_atom": -0.01, "energy_above_hull_meV_per_atom": 61, "cohesive_energy_eV_per_atom": 1.77, "band_gap_eV": 0.0, "states_at_fermi_level_per_eV_per_atom": 0.9, "unenhanced_sommerfeld_coefficient_mJ_per_K2_per_mol_of_atoms": 2.13, "density_g_per_cm3": 2.5, "volume_Å3_per_atom": 40.2, "magnetic_order": "none", "dimensions_of_bonding": 3, "is_polar": false, "nearest_neighbours_Å": {"Mg–Mg": 3.23, "Sr–Mg": 3.6}, "neighbours": {"Sr1": "5 Mg at 3.67 Å and 8 Sr (4 at 4.10 and 4 at 4.37 Å)", "Sr2": "4 Mg at 3.60 Å and 9 Sr (4 at 4.10, 1 at 4.28 and 4 at 4.37 Å)", "Mg1": "8 Sr at 3.60 Å", "Mg2": "4 Mg at 3.23 Å and 5 Sr at 3.67 Å"}, "lowest_mixture_of_other_formulas": [{"formula": "SrMg2", "space_group": "P6_3/mmc", "share_of_atoms": 0.643, "formation_energy_eV_per_atom": -0.111, "structure_is_from": "the Materials Project"}, {"formula": "Sr", "share_of_atoms": 0.357}], "energy_above_that_mixture_meV_per_atom": 61}, "structure": {"cell": {"a": 4.101, "c": 33.468}, "sites": [["Sr", "4e", 0, 0, 0.1617], ["Sr", "4e", 0, 0, 0.4361], ["Mg", "2a", 0, 0, 0], ["Mg", "4e", 0, 0, 0.2713]], "relaxed_in": "r²SCAN", "before_relaxation": {"source": "a calculated one from the Alexandria database", "space_group": "I4/mmm", "cell": {"a": 4.1, "c": 33.127}, "sites": [["Sr", "4e", 0, 0, 0.1612], ["Sr", "4e", 0, 0, 0.4355], ["Mg", "2a", 0, 0, 0], ["Mg", "4e", 0, 0, 0.272]]}}, "notes_on_the_results": {"notes": ["The relaxed crystal is itself among the listed phases, one from Alexandria.", "No lower state came from starting with parallel or opposed spins."]}, "run_times": {"relaxation_and_ground_state": ["The learned potential PET-MAD, first guess at the structure, which DFT may not use (7 atoms): 12 s on 4 vCPUs (AMD EPYC).", "r²SCAN single point, 7 runs (7 atoms): from 9 s (144 k-points, light settings) to 38 s (144 k-points, spin-polarised, light settings) on 4 vCPUs (AMD EPYC), summing to 2.5 min.", "r²SCAN single point, 2 runs (14 atoms, 72 k-points, spin-polarised, light settings): 13 to 16 s each on 16 vCPUs (AMD EPYC).", "r²SCAN relaxation, 2 runs (7 atoms): 10 s (243 k-points, 6 steps) and 11 s (288 k-points, 4 steps) on 16 vCPUs (AMD EPYC).", "r²SCAN single point with band energies (7 atoms, 200 k-points, bands at 103 k-points): 8 s on 16 vCPUs (AMD EPYC).", "Together these used 26 vCPU-minutes."]}}